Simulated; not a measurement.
{"formula": "Ba2CaCu2ZnO6", "space_group": "P4/mmm", "property": "Bader charges", "method": {"name": "r²SCAN+U (U = 3 eV on Cu), with Bader's analysis of the density", "program": "our DFT code", "known_error": "In our tests on over 100 crystals, our DFT code's and VASP's mean charges of an element differed by 0.01 e in the median, and by about 0.3 e at most, in perchlorates, where our DFT code's match a calculation with all the electrons."}, "notes": ["A Bader charge is not an oxidation state: in a salt it's usually smaller, and in an alloy it also counts how the atoms share the space.", "Our own script averages the atoms' charges, and gives any maximum of the density on a bond between two like atoms of a non-metal or metalloid to those atoms.", "The remaining notes are on the crystal's structure and ground state.", "In our tests on ten oxides and oxychlorides of divalent Cu, the gap in r²SCAN with a U missed measured ones by 0.4 eV on average, and was from 1.0 too narrow to 0.4 too wide.", "r²SCAN+U can choose the wrong magnetic order, or give one to a crystal that really has none."], "structure": {"cell": {"a": 3.872, "c": 12.418}, "sites": [["Ba", "2g", 0, 0, 0.2784], ["Ca", "1a", 0, 0, 0], ["Cu", "2h", 0.5, 0.5, 0.1212], ["Zn", "1d", 0.5, 0.5, 0.5], ["O", "2h", 0.5, 0.5, 0.3595], ["O", "4i", 0, 0.5, 0.1252]], "relaxed_in": "r²SCAN+U (U = 3 eV on Cu)", "starting_structure": "a calculated one from the Alexandria database"}, "values": {"mean_charges_e": {"Ba": 1.55, "Ca": 1.58, "Cu": 1.05, "Zn": 0.94, "O": -1.29}, "mean_basin_volumes_Å3": {"Ba": 24.3, "Ca": 11.1, "Cu": 10.5, "Zn": 22.5, "O": 13.9}}, "ground_state": {"method": "r²SCAN+U", "program": "our DFT code", "energy_above_hull_meV_per_atom": 59, "magnetic_order": "antiferromagnetic"}, "run_times": {"this_property": ["Our DFT code, r²SCAN+U single point with Bader charges (24 atoms, 100 k-points, spin-polarised): 24 s on 16 vCPUs (AMD EPYC)."]}}